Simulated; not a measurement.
{"formula": "AcAgF4", "space_group": "P4/mmm", "property": "effective masses", "method": {"name": "r²SCAN without spin–orbit coupling or phonons, as the bare bands' conductivity masses, averaged over each edge's carriers at 300 K", "program": "The DFT code and BoltzTraP2 26.3.1"}, "notes": ["A carrier's mass is the harmonic mean over directions.", "The distance to the next band is the least at one k-point, among the states within 0.1 eV of the edge.", "Spin–orbit coupling on its heavy atoms can change the masses markedly.", "Spin–orbit coupling splits a degenerate valence top, and can make the holes' density-of-states mass lighter.", "The remaining notes are on the crystal's structure and ground state.", "r²SCAN puts Cu's and Ag's filled d levels too high, so such a compound's gap is typically 1 to 2 eV too narrow, and can close.", "With spin–orbit coupling a gap in r²SCAN is usually too narrow, so it needn't be nearer the real one than the gap without."], "caution": "Some of these results are doubtful; see the notes after them.", "structure": {"cell": {"a": 4.206, "c": 5.75}, "sites": [["Ag", "1a", 0, 0, 0], ["Ac", "1d", 0.5, 0.5, 0.5], ["F", "4i", 0, 0.5, 0.2614]], "relaxed_in": "r²SCAN", "starting_structure": "a calculated one from the Alexandria database"}, "values": {"electron_mass_mₑ": 0.52, "electron_masses_by_direction_mₑ": {"in the ab plane": 0.52, "along c": 0.54}, "electron_density_of_states_mass_mₑ": 0.52, "effective_density_of_conduction_states_at_300_K_per_cm3": 9.4e+18, "conduction_bottom_at": "Γ", "distance_to_the_next_conduction_band_eV": 2.91, "hole_mass_mₑ": 8.3, "hole_masses_by_direction_mₑ": {"in the ab plane": 6.0, "along c": 35}, "hole_density_of_states_mass_mₑ": 27, "effective_density_of_valence_states_at_300_K_per_cm3": 3.5e+21, "valence_top_at": "Γ", "distance_to_the_next_valence_band_eV": 0.0}, "ground_state": {"method": "r²SCAN", "program": "dft", "energy_above_hull_meV_per_atom": 84, "magnetic_order": "none"}, "notes_on_the_results": {"notes": ["Two bands meet at the valence top, to within 5 meV.", "With spin–orbit coupling the valence top is at Z, so the holes' masses may differ from these.", "The remaining notes are on the crystal's structure and ground state.", "The crystal's relaxation began in space group C2/m with 6 atoms in the primitive cell, and ended within 0.03 Å of the higher symmetry of space group P4/mmm."], "on_the_method": {"known_error": "We have no test on bands as narrow as its holes', whose masses depend strongly on the functional, and whose real carriers often hop as small polarons, while in our tests the electrons' masses of 12 semiconductors were 8% off HSE06's."}}, "run_times": {"this_property": ["r²SCAN single point with band energies, 6 runs (6 atoms, 96 k-points): from 10 s (bands at 1 k-point) to 37 s (bands at 320 k-points) on 4 vCPUs (Intel Xeon), summing to 2.8 min.", "BoltzTraP2, band interpolation and Boltzmann transport (6 atoms, 4 bands, 633 irreducible k-points): 12 s on 4 vCPUs (AMD EPYC).", "Together these used 12 vCPU-minutes."]}}